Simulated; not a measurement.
{"formula": "Mg", "space_group": "P6_3/mmc", "property": "the elastic constants, and the bulk, shear and Young's moduli", "method": {"name": "small strains, starting from the crystal as relaxed in r²SCAN+D4", "program": "our DFT code", "run_in": "r²SCAN+D4", "as_run": ["Our DFT code strained the relaxed crystal, in r²SCAN+D4."], "in_general": "The cell is strained slightly along each independent direction, its atoms are relaxed, and the elastic constants are read from the stresses, in the ground state's own method and magnetic order. The moduli are Hill's means for a dense polycrystal at 0 K. They say how a perfect crystal gives at first, and nothing of when it yields or breaks. Our DFT code, VASP or ABINIT gives the forces and stresses, and our own scripts fit the constants to them. Outside our DFT code they also relax the atoms, and they correct VASP's stress for its cutoff."}, "notes": ["Our DFT code strained the relaxed crystal, in r²SCAN+D4."], "values": {"bulk_modulus_in_GPa": 40, "shear_modulus_in_GPa": 23, "Young's_modulus_in_GPa": 57}, "structure": {"cell": {"a": 3.175, "c": 5.147}, "sites": [["Mg", "2c", "1/3", "2/3", 0.25]], "relaxed_in": "r²SCAN+D4", "starting_structure": "a measured one from the Crystallography Open Database"}, "notes_on_the_results": {"notes": ["Elastic constants in GPa (atoms relaxed under strains of about 2%, x along a and y in the plane of a and b): C₁₁ = 69.9, C₁₂ = 30.0, C₁₃ = 21.4, C₃₃ = 76.6, C₄₄ = 23.0.", "A polycrystal, by Hill's mean: bulk modulus 40.2 GPa, shear modulus 22.6 GPa, Young's modulus 57.1 GPa, Poisson's ratio 0.26.", "A scan of these strained cells with the program dftd4 found no sharp step in D4."]}, "run_times": {"this_calculation": ["Our DFT code, r²SCAN+D4 relaxation in a fixed cell for the elastic constants, 5 runs (2 atoms, 10,816 k-points): from 3 s (1 step) to 57 s (3 steps) on 16 vCPUs (AMD EPYC), summing to 87 s.", "dftd4, D4 dispersion coefficients under strain (2 atoms): 1 s on 4 vCPUs (Intel Xeon).", "Together these used 23 vCPU-minutes."]}}